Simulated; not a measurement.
{"formula": "Mg2ZnN2", "space_group": "I4/mmm", "property": "point defect", "of": {"defect": "N on Zn's site"}, "method": {"name": "HSE06 supercell at one k-point, with the atoms held where r²SCAN left them after a search in PBEsol, and corrected for its size", "program": "VASP 6.6.1, with our DFT code for the band gap and the permittivities, and pydefect 0.10.1 for the correction"}, "notes": ["Charges from +3 to +1 were calculated, in a supercell of 65 atoms whose images lie 10.0 Å apart. There, at one mean-value k-point, away from Γ, VASP relaxed nine defect structures with PBEsol, and then, with r²SCAN, the best at each charge that the defect held. A relaxation stops, often at its first step in the second functional, once it is predicted to gain under 4 meV more in the first or 8 meV in the second, and that gain is counted. One that runs out of steps may have up to 50 meV left. The size correction (after Kumagai and Oba) uses a static permittivity of 11.7 to 12.7 by axis.", "Only the nearest neighbours are listed, so longer bonds may be left out."], "caution": "Some of these results are doubtful; see the notes after them.", "structure": {"cell": {"a": 3.128, "c": 12.132}, "sites": [["Mg", "4e", 0, 0, 0.3277], ["Zn", "2a", 0, 0, 0], ["N", "4e", 0, 0, 0.1504]], "relaxed_in": "r²SCAN", "starting_structure": "a calculated one, made by putting other elements into a structure from the Materials Project or the Crystallography Open Database and relaxing it with the learned potential PET-OMat"}, "values": {"host_band_gap_eV": 1.33, "stable_charges": null, "transition_levels": [{"charges": "+3/+1", "above_valence_band_eV": 0.38, "below_conduction_band_eV": 0.95}, {"charges": "+1/0", "above_valence_band_eV": null, "below_conduction_band_eV": null}]}, "ground_state": {"method": "r²SCAN", "program": "our DFT code", "energy_above_hull_meV_per_atom": 62, "magnetic_order": "none"}, "notes_on_the_results": {"notes": ["VASP then ran HSE06 on three of the defect's structures and on the perfect cell, with the atoms held. Those are the states that were stable in r²SCAN or might become so, and the hybrid hasn't tested any other charge. The valence-band top is the perfect cell's highest level, moved by r²SCAN's step from its k-point to the true top, and the gap of 1.3 eV is HSE06's by our DFT code.", "The study in r²SCAN has these doubts. No charge more negative than +1 was calculated. The defect may rearrange again to take more carriers, so which of those are stable isn't known. The hybrid ran only on its structures, so a level beside a charge of 0 isn't settled here either.", "As the Fermi level rises through the gap, the defect's charge seems to go from +3 to +1, then 0. (+3/+1) lies 0.38 eV above the valence-band top and 0.95 eV below the conduction-band bottom. It takes more than one electron at once (negative U), and there the charge +2 lies 0.13 eV higher. (+1/0) is shallow: no supercell had that charge, and a hydrogen-like model with a calculated band mass of 0.42 free-electron masses binds it by roughly 0.038 eV. No negative state was found to be stable in the gap.", "Counting from the valence-band top, the study from r²SCAN's energies, in the same gap, has (+3/+1) at 0.40 eV; (+1/0) shallow, about 0.038 eV from the conduction-band bottom by a hydrogen-like model. Not all of that study's levels are settled.", "At a charge of +3, it has 2 N at 1.18 Å, where Zn had 2 N at 1.82 Å, and lies 0.5 Å off the site, and one N atom has moved 1.1 Å towards the defect's site. At a charge of +1, it has 2 N at 1.31 to 1.36 Å, where Zn had 2 N at 1.82 Å, and lies 0.6 Å off the site, and one N atom has moved 1.6 Å towards the defect's site.", "At a charge of +1, HSE06 leaves a force of 1.4 eV/Å, net of any in the perfect cell, on an atom, so that state might gain up to some tenths of an eV by relaxing.", "No run was made at a charge of 0, so a deeper state there isn't ruled out. No run was made at a negative charge, since the search stops where PBEsol shows no level of the defect's own for more electrons, so such a state isn't ruled out. No search was made for a distortion that traps its electron on the host's atoms, and one so light is taken to stay free.", "The remaining notes are on the crystal's structure and ground state.", "The crystal lies 62 meV per atom above another structure of this formula, one from our own calculations in space group I4/mmm too but with its atoms arranged differently.", "At its size, the gap in r²SCAN is typically 20 to 40% too narrow, by our tests, and can be under half the real one."], "on_the_method": {"known_error": "This sort of defect wasn't checked systematically, but donors' levels deeper than 0.1 eV were 0.3 eV from measured ones on average, and anion vacancies' 0.5 eV."}}, "run_times": {"this_property": ["Our DFT code, r²SCAN single point (5 atoms, 144 k-points): 3 s on 4 vCPUs (Intel Xeon Platinum 8488C).", "Our DFT code, HSE06 single point with band energies (5 atoms, 243 k-points, bands at 2 k-points): 17 s on 16 vCPUs (Intel Xeon).", "Our DFT code, r²SCAN single point with band energies (5 atoms, 486 k-points, bands at 4 k-points): 3 s on 4 vCPUs (Intel Xeon 6975P-C).", "Our DFT code, r²SCAN DFPT Γ-point phonons, permittivity and Born charges with their ground state (5 atoms, 400 k-points, further k-points of its own for the field's response): 14 s on 16 vCPUs (AMD EPYC).", "pydefect, finite-size charge corrections, 15 runs: 2 to 4 s each on 4 vCPUs, summing to 36 s.", "Its runs, timed or not, include those on the perfect crystal, and the semilocal search for the defect's structures."]}}